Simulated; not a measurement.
{"formula": "UIBr6", "space_group": "C2/m", "property": "electric field gradients and quadrupole couplings", "method": {"name": "r²SCAN+rVV10", "program": "dft", "known_error": "In our tests on 74 crystals, none a known magnet or with a U, 83 quadrupole couplings lay typically 10% from the measured ones, but small ones can be far off, and in four salts with nearly degenerate d orbitals Fe's Mössbauer splittings were mostly 1.6 to 3 times too large."}, "notes": ["The gradients are for atoms at rest. Vzz is the tensor's principal value of largest size. A coupling is the size of eQVzz/h, for the isotope's tabulated quadrupole moment Q (Stone, IAEA, INDC(NDS)-0833, 2021). A site's number counts its element's sites in the structure's order.", "Spin–orbit coupling is left out, which can move the gradients at and beside U and I. In our tests it moved some heavy elements' by next to nothing, and Bi's in Bi₂Se₃ by over half.", "The gradients are those of the magnetic state, whose order, uneven filling of the orbitals or slight distortion can give a site a gradient or an asymmetry that the structure's symmetry forbids. Where it makes a site's atoms differ, the largest is given. An NQR line leaves out the hyperfine field of that order, which would split it.", "The remaining notes are on the crystal's structure and ground state.", "A partly filled 5f shell has several states in r²SCAN, and a calculation can end in one that is up to 0.1 eV per atom above the lowest, with another gap and another ranking of the magnetic orders.", "The ground state's moments on uranium are the spins alone, without the orbital moments that spin–orbit coupling brings. The real moments on uranium, and their order, may be quite different, or they may vanish.", "r²SCAN puts the filled 5f levels of uranium too high and the empty ones too low, so the real gap may be much wider than r²SCAN's, as it was by 1.5 to 2 eV in our tests of three dioxides.", "With spin–orbit coupling a gap in r²SCAN+rVV10 is usually too narrow, so it needn't be nearer the real one than the gap without.", "r²SCAN+rVV10 can choose the wrong magnetic order, or give one to a crystal that really has none."], "caution": "The crystal's structure or ground state is in some doubt; see the notes after the results.", "structure": {"cell": {"a": 6.949, "b": 11.319, "c": 8.538, "beta": 110.48}, "sites": [["U", "2a", 0, 0, 0], ["I", "2d", 0, 0.5, 0.5], ["Br", "4i", 0.4296, 0, 0.1679], ["Br", "8j", 0.0475, 0.1632, 0.7958]], "relaxed_in": "r²SCAN+rVV10", "starting_structure": "a calculated one from the Alexandria database"}, "values": {"sites": {"U": {"Vzz_1e21_V_per_m2": null}, "I": {"Vzz_1e21_V_per_m2": 180, "asymmetry": 0.01, "isotope": "127I", "quadrupole_coupling_size_MHz": 2998, "highest_NQR_line_MHz": 900}, "Br1": {"Vzz_1e21_V_per_m2": 37.0, "asymmetry": 0.61, "Vzz_axis": "towards a neighbouring I", "isotope": "79Br", "quadrupole_coupling_size_MHz": 276, "highest_NQR_line_MHz": 146}, "Br2": {"Vzz_1e21_V_per_m2": 10.5, "asymmetry": 0.7, "Vzz_axis": "towards a neighbouring U", "isotope": "79Br", "quadrupole_coupling_size_MHz": 78.7, "highest_NQR_line_MHz": 42.4}}}, "ground_state": {"method": "r²SCAN+rVV10", "program": "dft", "energy_above_hull_meV_per_atom": 35, "magnetic_order": "ferromagnetic", "kind_of_order_is_decided_in_this_method": false}, "notes_on_the_results": {"notes": ["In 10²¹ V/m², Vzz comes out as +27.6 (asymmetry 0.02) at U. That isn't given as a value, since the f shell may be partly filled, and this calculation can't be relied on for which of its orbitals are filled.", "By Löwdin's projections, Br1's p orbital along the axis of Vzz holds 1.50 electrons, and the two across it 1.81 each on average; Br2's p orbital along the axis of Vzz holds 1.63 electrons, and the two across it 1.77 each on average. These counts move charge from anions to cations, so they compare only between sites with like neighbours, and to about 0.03 electron. In our tests such counts followed large changes of a gradient, but not always those of about 10%.", "The remaining notes are on the crystal's structure and ground state.", "The magnetic order is undecided, since the lowest states are too close to rank with confidence."]}, "run_times": {"this_property": ["r²SCAN+rVV10 single point with electric field gradients (8 atoms, 144 k-points, spin-polarised): 21 s on 16 vCPUs (AMD EPYC).", "r²SCAN+rVV10 single point (8 atoms, 144 k-points, spin-polarised): 50 s on 16 vCPUs (Intel Xeon).", "Together these used 19 vCPU-minutes."]}}